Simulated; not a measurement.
{"formula": "Pd9CuAu2", "space_group": "P4/mmm", "property": "Bader charges", "method": {"name": "r²SCAN, with Bader's analysis of the density", "program": "our DFT code", "known_error": "In our tests on over 100 crystals, our DFT code's and VASP's mean charges of an element differed by 0.01 e in the median, and by about 0.3 e at most, in perchlorates, where our DFT code's match a calculation with all the electrons."}, "notes": ["Sites are numbered by element in the order of the structure's list, and are given only where an element's atoms differ by 0.05 e or more.", "A Bader charge is not an oxidation state: in a salt it's usually smaller, and in an alloy it also counts how the atoms share the space.", "Our own script averages the atoms' charges, and gives any maximum of the density on a bond between two like atoms of a non-metal or metalloid to those atoms.", "Electrons between the atoms, as in an electride, count as an atom's unless the density has a maximum there.", "The values leave out spin–orbit coupling."], "caution": "The crystal's structure or ground state is in some doubt; see the notes after the results.", "structure": {"cell": {"a": 3.93, "c": 11.722}, "sites": [["Pd", "1a", 0, 0, 0], ["Pd", "2e", 0, 0.5, 0.5], ["Pd", "2g", 0, 0, 0.3281], ["Pd", "4i", 0, 0.5, 0.1572], ["Cu", "1c", 0.5, 0.5, 0], ["Au", "2h", 0.5, 0.5, 0.329]], "relaxed_in": "r²SCAN", "starting_structure": "a calculated one from the Alexandria database"}, "values": {"mean_charges_e": {"Pd": 0.0, "Cu": 0.31, "Au": -0.15}, "charges_of_unlike_sites_e": {"Pd1": -0.07, "Pd2": 0.05, "Pd3": 0.04, "Pd4": -0.03}, "mean_basin_volumes_Å3": {"Pd": 15.1, "Cu": 11.2, "Au": 17.1}}, "ground_state": {"method": "r²SCAN", "program": "our DFT code", "energy_above_hull_meV_per_atom": 1, "magnetic_order": "ferromagnetic", "kind_of_order_is_decided_in_this_method": false}, "notes_on_the_results": {"notes": ["The remaining notes are on the crystal's structure and ground state.", "DFT often gives a metal weak moments that the real one lacks, so this one's may not be real."]}, "run_times": {"this_property": ["Our DFT code, r²SCAN single point with Bader charges (12 atoms, 486 k-points, spin-polarised): 60 s on 16 vCPUs (AMD EPYC)."]}}